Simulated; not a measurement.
{"title": "GaCl(g) → GaCl*, on InN(0001)-2×2 with In adatoms", "sort": "adsorption of a growth species", "process": "epitaxy on InN from the vapour, or its doping, pretreatment or contamination", "equation": "GaCl(g) → GaCl*", "surface": "InN(0001)-2×2 with In adatoms: the face that ends in In, with one adatom over a second-layer atom (the T4 site) and one rest atom in each 2×2 unit. It is clean. In the equation, * marks a group on the surface.", "molecules": ["gallium monochloride"], "series": [{"series": "adsorption of a growth species, as the crystal changes (reaction: GaCl(g) → GaCl*; face: (0001)-2×2 with metal adatoms; cover: none)", "what_changes": "the crystal", "here": "InN"}, {"series": "adsorption of a growth species, as the reaction changes (crystal: InN; face: (0001)-2×2 with metal adatoms; cover: none)", "what_changes": "the reaction", "here": "GaCl(g) → GaCl*"}, {"series": "adsorption of a growth species, as the face changes (reaction: GaCl(g) → GaCl*; crystal: InN; cover: none)", "what_changes": "the face", "here": "(0001)-2×2 with metal adatoms"}], "method": {"slab": "The slab has 8 atomic layers, and was built at the bulk's r²SCAN+rVV10 lattice constants. Its lowest two layers are held, as is the underside's ending of H on three dangling bonds in four and BF₃ on the fourth. The top's reconstruction and cover were chosen, and weren't tested against others. For this record DFT relaxed all but the 45 held atoms of the slab's 120 (In₅₁B₃N₄₈H₉F₉), in a periodic cell of 12.25 by 12.25 Å at 120° (1.30 nm²) that is 30 Å high.", "dft": "Plane-wave PAW DFT in our DFT code, with a cutoff of 570 eV (around which the plane waves fade out), a 2×2 mesh of k-points shifted from Γ by 0.5 and 0.5 of a step, Gaussian smearing of 0.02 eV and a dipole correction. Each gas is one molecule in a box, at the same cutoff. Structures were converged on r²SCAN+rVV10's own forces, to 0.03 eV/Å unless a doubt says otherwise, by our optimiser, in which a learned potential only chooses the next point. Each energy is then a single point with a search for lower electronic states, magnetic ones included. The values in HSE06-D3(BJ), rev-vdW-DF2 and RPBE are such single points on r²SCAN+rVV10's structures, and not those methods' own minima or saddles. RPBE has no dispersion term, so can put a state that dispersion binds, as it does a large adsorbed molecule, far too high.", "search": "Where a state's sites or forms were searched, that was done with the potential PET-MAD (PET-MAD-S 1.6, learned from r²SCAN without spin), with D3(BJ) added. DFT relaxed the lowest few, and its lowest is given, passing over any that were seen to have split or swapped atoms. A lower form may exist.", "warnings": "The optimiser's points go through the program's interface for dynamics, which can warn of a trajectory's energy whenever the search jumps to an unrelated structure. A real change of electronic state at a given structure shows against its single point, and is then listed as a doubt."}, "known_errors": ["This sort of step hasn't been checked against measurements. Where 17 of our saddles' energies from the gas were set against experiments, mostly for small molecules on silicon and metals, r²SCAN+rVV10 was off by 0.38 eV on average (70% of their mean size), and too low in 16. On the same structures the error was 0.30 eV (55%) in rev-vdW-DF2, 0.28 eV (51%) in RPBE.", "On our structures, mostly of non-metals, VASP's single points repeated 133 of r²SCAN+rVV10's barriers to 0.008 eV on average (1% of their mean size), and 159 reaction energies to 0.012 eV (1%). A finer k-mesh moved such values by under 0.01 eV on average (under 1%), and by 0.17 eV at most.", "Energies are electronic ones, extrapolated to no smearing, with no zero-point, thermal or entropy terms and no spin–orbit coupling. They hold for this slab and coverage, and the slab's size wasn't varied for this case."], "doubts": ["Some of these results are doubtful; see the notes after them."], "values": [{"quantity": "adsorption energy", "definition": "The energy with the molecule in the lowest place that was found, less that of the surface and the molecule apart, so it's negative where it binds. No path from the gas was calculated.", "eV": {"r²SCAN+rVV10": -2.11, "HSE06-D3(BJ)": -2.23, "rev-vdW-DF2": -1.67, "RPBE": -1.09}, "agreement": "The slab's 3 methods with dispersion agree on the sign, and span 0.56 eV, or 27% of r²SCAN+rVV10's value. RPBE, without dispersion, has the same sign as r²SCAN+rVV10."}], "notes": ["In rev-vdW-DF2 the atoms' moments differ much from r²SCAN+rVV10's in the state “the surface”.", "In RPBE the atoms' moments differ much from r²SCAN+rVV10's in the state “the surface”."], "states": {"about": "All of these are r²SCAN+rVV10's, unless a key names another method. An atom's number is its place in the cell, and a bonded neighbour is any atom within about 1.3 times the sum of the covalent radii, which at a saddle can be a mere contact. A slab's gap and edges are those of the whole thin slab at its k-points, surface states and underside included, so they aren't the material's own. Those points omit Γ, so they can overstate even the slab's gap, and serve only to compare states. Where a molecule has no bound empty level, its LUMO is a state of its box. The dipole is the whole cell's, and is positive where its positive end is on top.", "each": [{"state": "the surface", "formula": "In₅₁B₃N₄₈H₉F₉", "forms_relaxed_by_dft": 1, "gap_eV": {"r²SCAN+rVV10": 0.1, "HSE06-D3(BJ)": 0.28}, "band_edges_from_the_vacuum_eV": {"r²SCAN+rVV10": {"highest_filled": -4.46, "lowest_empty": -4.36}, "HSE06-D3(BJ)": {"highest_filled": -4.49, "lowest_empty": -4.21}}, "dipole_e_Å": 1.61}, {"state": "GaCl in the gas", "formula": "GaCl", "bonded_neighbours_Å": {"Ga1": "Cl2 2.20", "Cl2": "Ga1 2.20"}, "bader_charges_e": {"Ga1": 0.65, "Cl2": -0.65}, "homo_lumo_gap_eV": {"r²SCAN+rVV10": 4.64, "HSE06-D3(BJ)": 5.15}}, {"state": "GaCl on the surface", "formula": "GaIn₅₁B₃N₄₈H₉ClF₉", "forms_relaxed_by_dft": 7, "bonded_neighbours_Å": {"Ga121": "Cl122 2.29, In119 2.54, In1 2.77, In6 2.79", "Cl122": "Ga121 2.29, In3 2.66"}, "bader_charges_e": {"Ga121": 0.2, "Cl122": -0.63}, "gap_eV": {"r²SCAN+rVV10": 0.23, "HSE06-D3(BJ)": 0.46}, "band_edges_from_the_vacuum_eV": {"r²SCAN+rVV10": {"highest_filled": -4.36, "lowest_empty": -4.13}, "HSE06-D3(BJ)": {"highest_filled": -4.41, "lowest_empty": -3.95}}, "dipole_e_Å": 1.67, "positions_Å": "In1 4.11 0.05 17.37; In3 1.01 1.77 17.12; In6 4.12 3.49 17.41; In119 5.99 1.92 19.99; Ga121 3.51 1.73 19.49; Cl122 1.23 1.77 19.77"}]}, "notes_on_the_results": {"doubts": ["As DFT relaxed the state “GaCl on the surface”, In1–Ga121, In3–Cl122 and In6–Ga121 formed.", "With the molecule on it, the slab's own In1–In119 parted, so the adsorption energy includes that opening."]}, "run_times": ["relaxations with the learned potential PET-MAD and D3(BJ) (122 atoms): 85 s on 8 vCPUs (Intel Xeon).", "r²SCAN+rVV10 relaxation in our DFT code, with the learned potential PET-MAD choosing the steps, 8 runs (120 to 122 atoms): 103 to 1,187 s each on 16 vCPUs (AMD EPYC, AMD EPYC 9755, Intel Xeon 6975P-C, Intel Xeon Platinum 8259CL, Intel Xeon Platinum 8488C).", "r²SCAN+rVV10 single point in our DFT code, with a search for lower electronic states, 8 runs (120 to 122 atoms): 363 to 2,471 s each on 16 vCPUs (AMD EPYC, Intel Xeon).", "rev-vdW-DF2 single point in our DFT code, with a search for lower electronic states, 2 runs (120 to 122 atoms): 458 to 501 s each on 16 vCPUs (AMD EPYC, Intel Xeon).", "RPBE single point in our DFT code, with a search for lower electronic states, 2 runs (120 to 122 atoms): 433 to 508 s each on 16 vCPUs (Intel Xeon).", "HSE06-D3(BJ) single point in our DFT code, with a search for lower electronic states, 2 runs (120 to 122 atoms): 1,425 to 1,782 s each on 16 vCPUs (AMD EPYC, Intel Xeon).", "r²SCAN+rVV10 relaxation of a molecule in our DFT code, with the learned potential PET-MAD choosing the steps (2 atoms): 22 s on 8 vCPUs (AMD EPYC).", "r²SCAN+rVV10 single point of a molecule in our DFT code, with a search for lower electronic states (2 atoms): 35 s on 8 vCPUs (AMD EPYC).", "rev-vdW-DF2 single point of a molecule in our DFT code, with a search for lower electronic states (2 atoms): 21 s on 8 vCPUs (AMD EPYC).", "RPBE single point of a molecule in our DFT code, with a search for lower electronic states (2 atoms): 11 s on 8 vCPUs (AMD EPYC).", "HSE06-D3(BJ) single point of a molecule in our DFT code, with a search for lower electronic states (2 atoms): 19 s on 8 vCPUs (AMD EPYC).", "ωB97M-V single point of a molecule in our DFT code, with a search for lower electronic states (2 atoms): 43 s on 8 vCPUs (AMD EPYC)."]}